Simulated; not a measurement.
{"formula": "SrF2", "space_group": "Fm-3m", "property": "Seebeck coefficient against doping and temperature", "of": {"carriers": "holes"}, "method": {"name": "Boltzmann equation at a constant relaxation time, on HSE06's bands with spin–orbit coupling, as our own script fitted them to its levels and r²SCAN's", "program": "The DFT code and BoltzTraP2 26.3.1"}, "notes": ["BoltzTraP2 interpolated the bands from 144 k-points that symmetry leaves distinct, and misses further points near the edges by about 1 meV.", "Each mass is that of one parabolic band with as many holes and the same conductivity or Seebeck coefficient.", "While one sign of carrier conducts, the coefficient depends on how the relaxation time changes with energy, and not on its length. The second set of values has scattering in proportion to the density of states, which in doped crystals missed measurements by more, nearly always falling short, and sometimes had the wrong sign.", "Doping only moves the Fermi level in the static crystal's bands, which is crude at 10²¹ per cm³. Phonon drag and polarons are left out, and whether the crystal can be so doped or so heated isn't calculated.", "The remaining notes are on the crystal's structure and ground state.", "The gap of a halide in r²SCAN is typically 25 to 35% too narrow, by our tests."], "caution": "Some of these results are doubtful; see the notes after them.", "values": {"net_doping_per_cm3": [1e+18, 1e+19, 1e+20, 1e+21], "seebeck_coefficient_microvolt_per_K": {"300 K": [850, 652, 455, 267], "600 K": [937, 739, 540, 343], "900 K": [976, 778, 579, 381]}, "seebeck_coefficient_with_scattering_by_density_of_states_microvolt_per_K": {"300 K": [733, 535, 338, 155], "600 K": [868, 670, 473, 280], "900 K": [946, 748, 550, 354]}, "conductivity_over_relaxation_time_1e18_per_ohm_m_s": {"300 K": [0.0089, 0.089, 0.89, 8.4], "600 K": [0.0061, 0.061, 0.61, 6.0], "900 K": [0.0049, 0.049, 0.49, 4.9]}, "fermi_level_below_the_valence_band_top_eV": {"300 K": [-0.18, -0.12, -0.06, 0.0], "600 K": [-0.44, -0.32, -0.2, -0.08], "900 K": [-0.72, -0.54, -0.36, -0.18]}, "conductivity_mass_in_electron_masses": {"300 K": [3.2, 3.2, 3.2, 3.3], "600 K": [4.6, 4.6, 4.6, 4.7], "900 K": [5.7, 5.7, 5.7, 5.8]}, "seebeck_mass_in_electron_masses": {"300 K": [16, 16, 16, 17], "600 K": [15, 16, 16, 15], "900 K": [14, 14, 14, 14]}, "highest_power_factor_over_relaxation_time_1e10_W_per_m_K2_s": {"300 K": 60, "600 K": 70, "900 K": 71}, "doping_at_that_power_factor_per_cm3": {"300 K": 1e+21, "600 K": 1e+21, "900 K": 1e+21}, "seebeck_coefficient_at_that_power_factor_microvolt_per_K": {"300 K": 267, "600 K": 343, "900 K": 381}, "gap_of_these_bands_eV": 9.02}, "structure": {"cell": {"a": 5.791}, "sites": [["Sr", "4a", 0, 0, 0], ["F", "8c", 0.25, 0.25, 0.25]], "relaxed_in": "r²SCAN", "starting_structure": "a measured one from the Crystallography Open Database"}, "ground_state": {"method": "r²SCAN", "program": "dft", "energy_above_hull_meV_per_atom": 0, "magnetic_order": "none"}, "notes_on_the_results": {"notes": ["The bands are r²SCAN's, corrected by a fit to HSE06's own levels at 58 k-points. Near the edges the fit misses a point that is left out of it by about 1 meV, on average.", "The bands have a gap of 9.02 eV, against a gap of 7.61 eV in r²SCAN with spin–orbit coupling.", "Within 0.3 eV of their top, the valence bands have maxima at X (3 valleys), at Γ (one valley, shared by 2 bands, 0.05 eV lower), at Γ (one valley, 0.16 eV lower) and at a point near k = (0.86, 0.42, 0) (6 valleys, 0.19 eV lower). Here k is in the reciprocal axes of the conventional cell. Valleys with a barrier of under 15 meV between them count as one.", "The highest power factor is sought among the dopings of 10¹⁷ to 10²¹ per cm³ that give the coefficient the carriers' own sign, and leave the Fermi level within 0.5 eV of the gap. At 300, 600 and 900 K it is still rising at one of those limits."], "on_the_method": {"known_error": "In our only tests with gaps over 1 eV in r²SCAN, on three oxides and TiCoSb, whose gaps reach 2.2 eV, it fell short of all 14 measured coefficients, typically by a third."}}, "run_times": {"this_property": ["r²SCAN+SOC single point with band energies, 5 runs (3 atoms, 6×6×6 k-mesh): from 5 s (bands at 35 k-points) to 7 s (bands at 6 k-points) on 4 vCPUs (AMD EPYC), summing to 29 s.", "Gaussian-process model of a hybrid's correction to the bands, 3 runs: 1 s each on 4 vCPUs (AMD EPYC), summing to 3 s.", "HSE06+SOC single point with band energies, 2 runs (3 atoms, 5×5×5 k-mesh, light settings): 14 s (bands at 20 k-points) and 22 s (bands at 28 k-points) on 16 vCPUs (AMD EPYC).", "BoltzTraP2, band interpolation and Boltzmann transport (3 atoms, 6 bands, 144 irreducible k-points): 13 s on 4 vCPUs (AMD EPYC).", "BoltzTraP2, band interpolation and search for valleys (3 atoms, 6 bands, 144 irreducible k-points): 7 s on 4 vCPUs (AMD EPYC).", "Together these used 13 vCPU-minutes."]}}